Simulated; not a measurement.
{"formula": "Mn2Rh6B", "space_group": "Fm-3m", "property": "electric field gradients and quadrupole couplings", "method": {"name": "r²SCAN", "program": "dft", "known_error": "In our tests on 74 crystals, none a known magnet or with a U, 83 quadrupole couplings lay typically 10% from the measured ones, but small ones can be far off, and in four salts with nearly degenerate d orbitals Fe's Mössbauer splittings were mostly 1.6 to 3 times too large."}, "notes": ["The gradients are for atoms at rest. Vzz is the tensor's principal value of largest size. A coupling is the size of eQVzz/h, for the isotope's tabulated quadrupole moment Q (Stone, IAEA, INDC(NDS)-0833, 2021).", "The remaining notes are on the crystal's structure and ground state.", "r²SCAN can give a metal moments that are too large, or that the real one lacks, and can choose the wrong order."], "caution": "Some of these results are doubtful; see the notes after them.", "values": {"sites": {"Mn": {"Vzz_1e21_V_per_m2": -0.64, "asymmetry": 0.0, "isotope": "55Mn", "quadrupole_coupling_size_MHz": 5.08, "highest_NQR_line_MHz": 1.52}, "Rh": {"Vzz_1e21_V_per_m2": -2.65, "asymmetry": 0.0, "Vzz_axis": "along ⟨100⟩ (towards a neighbouring B)"}, "B": {"Vzz_1e21_V_per_m2": 0.05, "asymmetry": 0.0, "isotope": "11B", "quadrupole_coupling_size_MHz": 0.046, "highest_NQR_line_MHz": 0.023}}}, "structure": {"cell": {"a": 7.839}, "sites": [["Mn", "8c", 0.25, 0.25, 0.25], ["Rh", "24e", 0.2594, 0, 0], ["B", "4a", 0, 0, 0]], "relaxed_in": "r²SCAN", "starting_structure": "a calculated one from the Open Quantum Materials Database"}, "ground_state": {"method": "r²SCAN", "program": "dft", "energy_above_hull_meV_per_atom": 13, "magnetic_order": "antiferromagnetic"}, "notes_on_the_results": {"notes": ["At Rh, a coarser mesh of k-points changes the gradient by 5%.", "Among the atoms of Rh, Vzz lies along 3 different directions.", "By Löwdin's projections, Rh's d orbitals hold 8.30 electrons, and dxy + dx²−y² − (dxz + dyz)/2 − dz² is +0.23, with z along the axis of Vzz. These counts move charge from anions to cations, so they compare only between sites with like neighbours, and to about 0.03 electron. A positive imbalance makes Vzz more positive, but uneven p orbitals, which aren't counted, often outweigh it.", "At Mn and B, a coarser mesh of k-points may change the gradient by up to a quarter, or by 0.04 × 10²¹ V/m² where it is small.", "The gradients are those of the magnetic state, whose order, uneven filling of the orbitals or slight distortion can give a site a gradient or an asymmetry that the structure's symmetry forbids. Where it makes a site's atoms differ, the largest is given. Vzz runs from −2.65 to −2.13 at Rh. An NQR line leaves out the hyperfine field of that order, which would split it.", "The remaining notes are on the crystal's structure and ground state.", "In its magnetic order, a distortion strains the crystal by up to 0.5%, which is averaged out in the structure that is given."]}, "run_times": {"this_property": ["r²SCAN single point with electric field gradients, 2 runs (18 atoms, spin-polarised): 48 s (392 k-points) and 69 s (768 k-points) on 16 vCPUs (AMD EPYC).", "r²SCAN single point (18 atoms, 512 k-points, spin-polarised): 60 s on 16 vCPUs (AMD EPYC).", "Together these used 47 vCPU-minutes."]}}